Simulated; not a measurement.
{"formula": "Na2S2", "space_group": "P6_3/mmc", "property": "relaxed structure and ground state", "method": {"name": "LDA", "program": "dft", "in_general": "The crystal is relaxed with density functional theory in a plane-wave PAW code, using LDA, the local density approximation, with spin. DFT starts from a learned potential's guess (PET-MAD or PET-OMat) where that lies near the starting structure, and from the starting structure too where the guess goes far. A few collinear magnetic orders are tried wherever a moment survives, and the relaxation keeps the starting symmetry unless such an order lowers it. All this is at 0 K, for perfectly ordered crystals, without zero-point energy, spin–orbit coupling, a Hubbard U or long-range dispersion forces.", "caveats": ["Its PAW files were made for PBE, and in tests two programs' LDA formation energies typically differed by 0.01 eV per atom, and by 0.02 in oxides.", "This is β-Na₂S₂, one of its two hexagonal forms."]}, "notes": ["Its formula, as written here, counts as 2 formula units."], "values": {"volume_Å3_per_atom": 20.36, "density_g_per_cm3": 2.25, "formation_energy_eV_per_atom": -0.877, "band_gap_eV": 1.11, "least_direct_gap_eV": 1.11, "magnetic_order": "none"}, "structure": {"cell": {"a": 4.367, "c": 9.859}, "sites": [["Na", "2a", 0, 0, 0], ["Na", "2c", "1/3", "2/3", 0.25], ["S", "4f", "1/3", "2/3", 0.6406]], "relaxed_in": "LDA", "starting_structure": "a calculated one from the Materials Project", "before_relaxation": {"space_group": "P6_3/mmc", "cell": {"a": 4.452, "c": 10.176}, "sites": [["Na", "2a", 0, 0, 0], ["Na", "2c", "1/3", "2/3", 0.25], ["S", "4f", "1/3", "2/3", 0.6442]]}}, "notes_on_the_results": {"notes": ["Relaxed Na₂S₂ (its formula unit is taken as NaS): space group P6_3/mmc, 8 atoms in the primitive cell, 20.36 Å³ per atom, 2.25 g/cm³", "Neighbours: Na1 has 6 S at 2.88 Å [NaS₆ octahedron, angles 81 to 99°]. Na2 has 6 S at 2.74 Å. S has 1 S at 2.16 Å and 6 Na (3 at 2.74 and 3 at 2.88 Å). The shortest Na–Na distance is 3.53 Å.", "Formation energy: −0.877 eV per atom, from bcc Na (space group Im-3m) and orthorhombic S₈ (space group Fddd).", "Magnetism: no moments survive from a start with parallel spins.", "Band gap (LDA): 1.11 eV, direct, at Γ."]}, "run_times": {"this_calculation": ["LDA single point, 2 runs (8 atoms): 3 s (81 k-points, spin-polarised) and 3 s (324 k-points) on 4 vCPUs (AMD EPYC).", "LDA relaxation (8 atoms, 81 k-points, 5 steps): 3 s on 4 vCPUs (AMD EPYC).", "LDA single point with band energies, 2 runs (8 atoms, 81 k-points): 2 s (bands at 3 k-points) and 3 s (bands at 60 k-points) on 4 vCPUs (AMD EPYC).", "Together these used 56 vCPU-seconds."]}}